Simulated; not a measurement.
{"step": "CH3C(CH2)NC(CH3)NC(CH2)CH2* → CH3C(CH)NC(CH3)NC(CH2)CH2* + H*", "face": "Cu(111)", "about": "Part of a network of reactions for the thermal atomic layer deposition of Cu on itself. The slab was cut from the crystal at rev-vdW-DF2's lattice (a = 3.608 Å), and is 6.2 Å thick, with its lowest 50% of atoms held. In rev-vdW-DF2's tests of this slab with Cl, CO and an adatom, a finer k-mesh than the energies' moved an energy of adsorption by up to 0.02 eV (1.4%), a wider cell (where the site was the same) by 0.03 eV (2.2%), and more held layers by 0.04 eV (3.0%), where the percentages are of those energies' mean size.", "method": "Plane-wave PAW DFT in our DFT code. rev-vdW-DF2 made the structures and vibrations, from starts that learned potentials proposed, and r²SCAN+rVV10, optB88-vdW and RPBE are single points on those structures. optB88-vdW is close kin to rev-vdW-DF2, so their agreement shows little, and RPBE has no dispersion, so it binds large fragments too weakly. A star marks what is adsorbed. Each fragment is alone in its cell on a clean face, where a film that grows is crowded and rough. Energies are electronic, with no zero-point energy unless they say so. The slab is Cu100, with its lowest 50 atoms held, in a cell of 1.41 nm² by 25 Å, with a dipole correction. Its k-mesh is 2×2 shifted for structures and 3×3 shifted for energies, which are extrapolated from a Gaussian smearing of 0.2 eV. Each energy had a search for lower electronic states. rev-vdW-DF2's also tested for a magnet, and the other methods have spin only where it found one. Wavenumbers are with the slab held still, so by the reduced mass the stretch of a bond to one of its atoms is too low, by up to about half where that atom is much the lighter. Reactants and products are each at their lowest found, and apart, from runs that aren't among those timed here. Atoms count as bonded within 1.22 times the sum of their covalent radii plus 0.1 Å, and hollows of different stacking aren't told apart.", "search": "The learned potential PET-MAD began 18 scans and 40 guesses with the bonds half made, and refined the lowest, which it also tried at 24 other places. Another learned potential climbed from 32 copies of the lowest tops. DFT tried 3 of the lowest paths, and a lower one may exist. Moves between sites and conformers are taken to be faster than the step. One calculator jumped between all these structures, which is the likely cause of any warning on its trajectory's energy.", "known_errors": ["Against 15 barriers of small molecules on Ru, Rh, Ir and NiAl, derived from measurements (three are those of functionals that match molecular beams, one of them RPBE), the mean absolute error was 0.41 eV (46% of the mean size) in rev-vdW-DF2, 0.50 (55%) in r²SCAN+rVV10, 0.35 (39%) in optB88-vdW and 0.16 (18%) in RPBE. On average rev-vdW-DF2 put the 7 from the gas 0.56 eV (77%) too low, the 5 splittings on the surface 0.29 eV (31%) too low and the 3 recombinations 0.28 eV (22%) too high. In rev-vdW-DF2, 29 differences between them of over 0.2 eV (0.87 on average) were 58% off, and 86% had the right sign. So rev-vdW-DF2 missed our pass mark (0.2 eV and 25%, with differences under 50% off and 85% right in sign). RPBE met it. Trends between faces are barely tested. No measured case had a halogen, a precursor or a large ligand, or was on Mo or a silicide.", "A random 162 steps were searched again on PET-MAD alone, about three times as hard and from another seed. In rev-vdW-DF2 its top was over 0.1 eV lower (about 14% of a typical barrier) in 24, and that much higher in 11. Only 10 of the lower ones were converged saddles that lead to the products, and those were at most 0.5 eV lower.", "As a test of the program alone, VASP made r²SCAN+rVV10 single points on the same structures for 1099 steps of smaller fragments without spin. Its barriers differed from our DFT code's by a mean 0.004 eV (0.6% of their mean size), and by at most 0.03."], "outcome": "The top is a saddle that was converged on DFT's forces, with a negative curvature along its mode. DFT relaxations from its two sides gave the structures before and after it. Those could stop at 0.05 eV/Å, so either may be a shelf and no true minimum.", "top_above_the_reactants_eV": {"rev-vdW-DF2": 1.13, "r²SCAN+rVV10": 1.09, "optB88-vdW": 1.25, "RPBE": 1.17, "range": "0.16 eV, 14% of their mean size (0.16 eV without RPBE)"}, "reaction_energy_eV": {"rev-vdW-DF2": 0.39, "r²SCAN+rVV10": 0.26, "optB88-vdW": 0.48, "RPBE": 0.38, "range": "0.22 eV, 58% of their mean size (0.22 eV without RPBE)", "signs": "agree"}, "rates": {"about": "By transition-state theory, at kT/h over the highest in free energy of the top and the two sides, with no tunnelling, diffusion or count of equivalent paths. Where two fragments meet, a constant is per site, and is to be multiplied by both coverages. The adsorbate's atoms vibrate harmonically on a rigid slab, with imaginary modes and those under 50 cm⁻¹ raised to that, which understates the entropy of what is loosely bound.", "°C": [200, 300, 400], "forward": {"rev-vdW-DF2_zero_point_change_to_the_top_eV": -0.16, "rev-vdW-DF2_prefactor_over_the_top_at_300_°C_per_s": "3.7e+12", "log10_rate_constant_per_s": {"rev-vdW-DF2": [2.1, 4.0, 5.3], "r²SCAN+rVV10": [2.6, 4.4, 5.6], "optB88-vdW": [0.9, 3.0, 4.5], "RPBE": [1.7, 3.7, 5.1], "range": [1.7, 1.4, 1.1], "range_without_RPBE": [1.7, 1.4, 1.1]}}, "backward": {"rev-vdW-DF2_zero_point_change_to_the_top_eV": -0.05, "rev-vdW-DF2_prefactor_over_the_top_at_300_°C_per_s": "1.7e+13", "log10_rate_constant_per_s": {"rev-vdW-DF2": [5.7, 7.1, 8.1], "r²SCAN+rVV10": [4.7, 6.3, 7.4], "optB88-vdW": [5.5, 6.9, 7.9], "RPBE": [5.2, 6.7, 7.7], "range": [1.0, 0.8, 0.7], "range_without_RPBE": [1.0, 0.8, 0.7]}}}, "in_rev-vdW-DF2": {"apart": {"CH3C(CH2)NC(CH3)NC(CH2)CH2*": "C to 1 Cu (×3); N to 1 Cu (×2)", "CH3C(CH)NC(CH3)NC(CH2)CH2*": "C to 2 Cu; N to 1 Cu (×2); C to 1 Cu (×2)", "H*": "H to 3 Cu"}, "along_the_path": {"before": {"eV_against_the_top_on_the_structures_mesh": -1.11, "parting_C16–H17_Å": 1.1, "bonded": "C to 1 Cu (×3); N to 1 Cu (×2)"}, "top": {"eV_against_the_top_on_the_structures_mesh": 0.0, "parting_C16–H17_Å": 1.77, "bonded": "C to 1 Cu (×2); N to 1 Cu (×2); C to 2 Cu; H to 1 Cu"}, "after": {"eV_against_the_top_on_the_structures_mesh": -0.7, "parting_C16–H17_Å": 3.0, "bonded": "C to 1 Cu (×2); N to 1 Cu (×2); C to 2 Cu; H to 3 Cu"}}, "at_the_top": {"bonds_to_the_slab_Å": {"C1–Cu(s)": [2.16], "C5–Cu(s)": [2.1], "N8–Cu(s)": [1.96], "N14–Cu(s)": [2.01], "C16–Cu(s)": [2.02, 2.18], "H17–Cu(s)": [1.56]}, "own_bonds_Å": {"C1–C4": 1.41, "C4–C5": 1.44, "C4–N8": 1.41, "N8–C9": 1.32, "C9–C10": 1.51, "C9–N14": 1.36, "N14–C15": 1.36, "C15–C16": 1.4, "C15–C19": 1.51}, "bader_charge_e": -0.91, "bader_charges_e": {"C1": -0.16, "C4": 0.31, "C5": -0.16, "N8": -1.18, "C9": 1.03, "C10": 0.02, "N14": -1.18, "C15": 0.45, "C16": -0.32, "C19": 0.03}, "work_function_eV": {"clean": 5.04, "with_it": 3.85}, "d_band_centre_of_the_bonded_atoms_when_clean_eV": -2.45, "largest_move_of_a_slab_atom_Å": 0.18, "wavenumbers_cm-1": "1036i 54 72 91 97 122 164 174 202 216 233 251 259 281 305 337 389 404 491 501 523 546 582 606 646 702 726 761 799 807 830 866 954 975 987 996 1008 1011 1041 1124 1251 1291 1302 1341 1349 1351 1386 1418 1425 1427 1437 1439 1447 1507 1584 2945 2963 3002 3005 3014 3026 3028 3040 3048 3087 3115", "structure_Å": "C1 0.00 0.00 2.28; H2 -0.88 0.52 2.66; H3 0.04 -1.07 2.48; C4 1.21 0.72 2.20; C5 1.31 2.15 2.19; H6 0.45 2.69 2.59; H7 2.28 2.55 2.51; N8 2.39 0.01 1.88; C9 3.04 -0.85 2.63; C10 2.72 -0.99 4.09; H11 1.73 -0.57 4.30; H12 2.72 -2.05 4.39; H13 3.46 -0.46 4.71; N14 3.96 -1.63 1.99; C15 5.03 -2.27 2.53; C16 5.67 -3.25 1.76; H17 4.27 -4.23 1.31; H18 6.43 -3.83 2.31; C19 5.62 -1.89 3.87; H20 5.05 -2.31 4.71; H21 5.65 -0.80 3.99; H22 6.65 -2.27 3.94; Cu(s) -0.03 0.18 0.13; Cu(s) 1.34 2.50 0.12; Cu(s) 2.70 0.27 -0.04; Cu(s) 3.83 -1.94 0.01; Cu(s) 5.19 -4.20 0.05; Cu(s) 6.49 -2.04 0.14"}}, "notes": ["Whatever has over nine atoms other than H is in a wider cell than the rest. Each energy is taken against its own cell's clean slab."], "run_times": ["a search for a fragment's poses with the learned potential PET-MAD (122 atoms): 1,323 s on 16 vCPUs (Intel Xeon).", "a search for a step's saddles with the learned potential PET-MAD (122 atoms): 1,881 s on 16 vCPUs (AMD EPYC).", "rev-vdW-DF2 search for a saddle and its ends in our DFT code, with the learned potential PET-MAD choosing the steps (122 atoms): 3,931 s on 16 vCPUs (Intel Xeon).", "rev-vdW-DF2 relaxation of a slab in our DFT code (100 atoms): 52 s on 16 vCPUs (AMD EPYC).", "rev-vdW-DF2 single point on a slab in our DFT code, with a search for lower electronic states, 3 runs (100 to 122 atoms): 39 to 862 s each on 16 vCPUs (AMD EPYC, Intel Xeon).", "r²SCAN+rVV10 single point on a slab in our DFT code, with a search for lower electronic states, 2 runs (100 to 122 atoms): 264 to 328 s each on 16 vCPUs (AMD EPYC).", "optB88-vdW single point on a slab in our DFT code, with a search for lower electronic states, 2 runs (100 to 122 atoms): 129 to 194 s each on 16 vCPUs (AMD EPYC, Intel Xeon).", "RPBE single point on a slab in our DFT code, with a search for lower electronic states, 2 runs (100 to 122 atoms): 95 to 118 s each on 16 vCPUs (AMD EPYC, Intel Xeon).", "searches for saddles and their ends with a learned potential, and not DFT (122 atoms): 21 s on one shared H100.", "rev-vdW-DF2 force constants of an adsorbate by finite differences in our DFT code, 4 runs (122 atoms): 1,266 to 5,073 s each on 16 vCPUs (AMD EPYC, Intel Xeon)."]}